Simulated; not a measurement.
{"formula": "C4H10SeSn", "space_group": "P2_1/c", "property": "relaxed structure and formation energy", "method": {"name": "r²SCAN+rVV10", "program": "dft", "known_error": "On molecular and organic crystals with hydrogen in our tests, none with a Hubbard U, it put 14 formation energies 0.1 eV per atom below their measured enthalpies, and made volumes 5% too small, on average. Its competing phases and elements may have used any of our builds. Put on one zero, their energies agreed within 0.13 meV per atom in nine of ten, but about one magnetic run in fifty ended in another state."}, "notes": ["DFT took every step of the relaxation. No distortion of lower symmetry was looked for, except any that an order of spins or orbitals brings, so the crystal may be unstable against one.", "The values with spin–orbit coupling rest on a further run, with no atom moved. All the others leave it out.", "The hull is built from a list of measured and predicted phases of these elements, in the same method. Most of those were relaxed by a learned potential and then loosely by DFT, which in a few left the potential's cell as it was.", "The formation energy leaves out zero-point energy, which matters with so much hydrogen.", "The cohesive energy is relative to free atoms, and not to free molecules.", "An organic compound can lie far above the hull and still keep, since its bonds change only over high barriers.", "The groups are judged by their atoms' distances, and leave out bonds to metals.", "A label such as C1 counts that element's sites, in the structure's order.", "Our list of phases has no other structure of this formula, so none was compared.", "In a crystal of molecules, the gap in r²SCAN+rVV10 was typically 35 to 45% narrower than by G₀W₀ in our tests."], "caution": "Some of these results are doubtful; see the notes after them.", "structure": {"cell": {"a": 9.046, "b": 11.077, "c": 6.801, "beta": 83.99}, "sites": [["Sn", "4e", 0.236, 0.0219, 0.1798], ["C", "4e", 0.0045, 0.0748, 0.2198], ["C", "4e", 0.2759, 0.6532, 0.8003], ["C", "4e", 0.2925, 0.0091, 0.8584], ["C", "4e", 0.3705, 0.1617, 0.2904], ["H", "4e", -0.0133, 0.1473, 0.328], ["H", "4e", 0.0223, 0.6082, 0.4237], ["H", "4e", 0.1711, 0.7019, 0.83], ["H", "4e", 0.3262, 0.6428, 0.9381], ["H", "4e", 0.2965, 0.2285, 0.3661], ["H", "4e", 0.3237, 0.583, 0.315], ["H", "4e", 0.3498, 0.7049, 0.6949], ["H", "4e", 0.386, 0.0687, 0.8119], ["H", "4e", 0.4403, 0.2051, 0.1702], ["H", "4e", 0.4403, 0.123, 0.3957], ["Se", "4e", 0.131, 0.0585, 0.7049]], "relaxed_in": "r²SCAN+rVV10", "before_relaxation": {"source": "a measured one from the Crystallography Open Database", "space_group": "P2_1/c", "cell": {"a": 9.097, "b": 11.189, "c": 7.039, "beta": 91.98}, "sites": [["Sn", "4e", 0.2343, 0.0177, 0.206], ["C", "4e", 0.011, 0.0744, 0.2143], ["C", "4e", 0.2644, 0.6565, 0.8263], ["C", "4e", 0.2885, 0.0079, 0.9075], ["C", "4e", 0.3748, 0.1488, 0.3366], ["H", "4e", 0.006, 0.133, 0.311], ["H", "4e", 0.019, 0.602, 0.407], ["H", "4e", 0.1912, 0.7113, 0.7697], ["H", "4e", 0.2524, 0.6525, 0.964], ["H", "4e", 0.3184, 0.1973, 0.4242], ["H", "4e", 0.342, 0.575, 0.391], ["H", "4e", 0.3634, 0.6854, 0.8004], ["H", "4e", 0.365, 0.069, 0.89], ["H", "4e", 0.4148, 0.2004, 0.2384], ["H", "4e", 0.4556, 0.1089, 0.407], ["Se", "4e", 0.1266, 0.0542, 0.7317]]}}, "values": {"formation_energy_eV_per_atom": -0.021, "energy_above_hull_meV_per_atom": 240, "cohesive_energy_eV_per_atom": 3.79, "band_gap_eV": 3.28, "gap_is_direct": false, "least_direct_gap_eV": 3.29, "density_g_per_cm3": 2.51, "volume_Å3_per_atom": 10.59, "magnetic_order": "none", "formation_energy_with_spin_orbit_eV_per_atom": -0.021, "band_gap_with_spin_orbit_eV": 3.28, "least_direct_gap_with_spin_orbit_eV": 3.29, "covalent_groups_of_non_metals_per_formula_unit": {"C2H4Se": 1, "CH3": 2}, "dimensions_of_bonding": 0, "is_polar": false, "nearest_neighbours_Å": {"C–H": 1.09, "C–Se": 1.95, "Sn–C": 2.15}, "neighbours": {"Sn": "4 C (2 at 2.15, 1 at 2.16 and 1 at 2.20 Å) [SnC₄ tetrahedron, angles 105 to 113°]", "C1 and C3": "2 H at 1.09 Å (108 to 109° apart), 1 Se at 1.95 to 1.96 Å and 1 Sn at 2.16 to 2.20 Å (Se–C–Sn 114°)", "C2 and C4": "3 H at 1.09 Å and 1 Sn at 2.15 Å", "H1, H2, H3, H4, H5, H6, H7, H8, H9 and H10": "1 C at 1.09 Å", "Se": "2 C at 1.95 and 1.96 Å (98° apart)"}, "lowest_mixture_of_other_formulas": [{"formula": "CH4", "space_group": "I-43m", "share_of_atoms": 0.781, "formation_energy_eV_per_atom": -0.258, "structure_is_from": "the Materials Project"}, {"formula": "SnSe", "space_group": "Pnma", "share_of_atoms": 0.125, "formation_energy_eV_per_atom": -0.478, "structure_is_from": "the Materials Project"}, {"formula": "C", "share_of_atoms": 0.094}], "energy_above_that_mixture_meV_per_atom": 240}, "measured": ["Measured at 173 K: a = 9.097 Å, b = 11.189 Å, c = 7.039 Å and β = 91.98° (Journal of the American Chemical Society, 2006; COD 4111085). The relaxed volume is 5.3% smaller. In the measured cell, the relaxed fractional coordinates put the farthest atom 0.78 Å from its measured place."], "notes_on_the_results": {"notes": ["Its volume ends 5% smaller than in the measured structure from which it began. The calculation leaves out thermal and zero-point expansion.", "The strongest bonds, judged by their lengths, form separate Sn₂C₈H₂₀Se₂ groups, and the shortest contact between those is H–H at 2.40 Å. Between atoms other than H it is C–Se at 3.56 Å.", "Started from a learned potential's guess instead, DFT ends with 48 of the 64 atoms over 0.15 Å from the places that are given, by up to 0.66 Å for H, in a cell that is strained by up to 4%. That is 6 meV lower for all 64 atoms together, though on another k-mesh.", "The formation energy is relative to grey Sn, graphite, H₂ molecules and trigonal Se.", "No moments survive from a start with parallel spins.", "The band gap is indirect, from Γ to a point near k = (0.31, 0, −0.03). At their nearest, the two edges' k-points lie 0.22 Å⁻¹ apart. The least direct gap lies at a point near k = (0.18, 0, −0.03). Here k is in the reciprocal axes of the conventional cell."]}, "run_times": {"relaxation_and_ground_state": ["The learned potential PET-MAD, first guess at the structure, which DFT may not use (64 atoms): 51 s on 4 vCPUs (AMD EPYC).", "r²SCAN+rVV10 single point, 3 runs (64 atoms, 12 k-points): from 7 s to 12 s (spin-polarised) on 16 vCPUs (AMD EPYC), summing to 29 s.", "r²SCAN+rVV10 relaxation, 7 runs (64 atoms): from 8 s (16 k-points, 2 steps) to 55 s (12 k-points, 23 steps) on 16 vCPUs (AMD EPYC), summing to 2.6 min.", "r²SCAN+rVV10 single point with band energies, 3 runs (64 atoms, 20 k-points): from 9 s (bands at 10 k-points) to 23 s (bands at 68 k-points) on 16 vCPUs (AMD EPYC), summing to 44 s.", "r²SCAN+rVV10+SOC single point with band energies (64 atoms, 12 k-points, bands at 13 k-points): 21 s on 16 vCPUs (AMD EPYC).", "Together these used 70 vCPU-minutes."]}}